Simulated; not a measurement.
{"formula": "LuBiO4", "space_group": "P2/c", "property": "electronic permittivity and Born charges", "method": {"name": "HSE06 perturbation theory, with the ions held, on the structure from r²SCAN", "program": "dft", "known_error": "In our tests of HSE06 on 19 crystals without moments, the electronic permittivity was typically 2% from the measured one, and at worst 35% too low."}, "notes": ["The indices and the reflectance, at normal incidence, hold well below the gap and above the vibrations, and the polarisability is by Clausius and Mossotti's relation. A single permittivity is a mean over directions, and the single index and the reflectance follow from the mean electronic permittivity. The principal indices are listed lowest first, and the birefringence is their spread.", "Tensors have x along a and y in the plane of a and b, and a Born tensor is that of the atom at its site's listed position, with a row for each direction of the field. An element's sites are numbered in the structure's order.", "The structure's stability wasn't tested in HSE06.", "The values leave out spin–orbit coupling."], "caution": "Some of these results are doubtful; see the notes after them.", "values": {"electronic_permittivity": 5.18, "refractive_index": 2.28, "principal_refractive_indices": [2.236, 2.242, 2.347], "birefringence": 0.111, "reflectance_below_the_gap": 0.152, "electronic_polarisability_Å3_per_formula_unit": 10.5, "electronic_permittivity_tensor": [[5.49, 0, 0.08], [0, 5.0, 0], [0.08, 0, 5.04]], "born_charges_e": [{"site": "Lu", "mean": 4.1, "tensor": [[4.63, 0, 0.01], [0, 3.82, 0], [0.1, 0, 3.86]]}, {"site": "Bi", "mean": 4.88, "tensor": [[4.04, 0, 0.07], [0, 5.27, 0], [0.11, 0, 5.33]]}, {"site": "O1", "mean": -2.23, "tensor": [[-2.2, -0.29, -0.25], [-0.38, -2.29, 0.04], [-0.29, 0.1, -2.21]]}, {"site": "O2", "mean": -2.26, "tensor": [[-2.14, 0.13, 0.21], [0.09, -2.25, -0.09], [0.19, -0.14, -2.39]]}]}, "structure": {"cell": {"a": 5.184, "b": 5.415, "c": 5.404, "beta": 92.38}, "sites": [["Lu", "2e", 0, 0.2413, 0.25], ["Bi", "2f", 0.5, 0.7318, 0.25], ["O", "4g", 0.2424, 0.0502, 0.5575], ["O", "4g", 0.2463, 0.4542, -0.0341]], "relaxed_in": "r²SCAN", "starting_structure": "a calculated one, made by putting other elements into a structure from the Materials Project or the Crystallography Open Database and relaxing it with the learned potential PET-OMat"}, "ground_state": {"method": "r²SCAN", "program": "dft", "energy_above_hull_meV_per_atom": 0, "magnetic_order": "none"}, "notes_on_the_results": {"notes": ["Where the gap without exact exchange is narrow or closed, as it is here, HSE06's electronic permittivity can be far off. In our test on PbS, as HSE06 relaxed it, it was 24% too low.", "The remaining notes are on the crystal's structure and ground state.", "At its size, the gap in r²SCAN is typically 20 to 40% too narrow, by our tests, and can be under half the real one."]}, "run_times": {"this_property": ["HSE06 single point (12 atoms, 54 k-points): 20 s on 16 vCPUs (AMD EPYC).", "HSE06 DFPT permittivity and Born charges with their ground state (12 atoms, 54 k-points, further k-points of its own for the field's response): 83 s on 16 vCPUs (AMD EPYC).", "Together these used 27 vCPU-minutes."]}}